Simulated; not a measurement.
{"formula": "SrAg2O3", "space_group": "Pmmn", "property": "optical response and colour of a metal", "method": {"name": "r²SCAN", "program": "dft", "known_error": "In our tests on 21 metals, its reflectance near 633 nm missed the measured one by 4 percentage points in the median, but by 19 to 28 in copper, TiN and AuAl₂, and in an earlier test by 38 in VN."}, "notes": ["The spectrum is that of independent particles, without local fields or spin–orbit coupling. The free electrons' damping isn't calculated, but taken as 0.1 eV. The transitions between bands are smeared by 0.1 eV, and their lifetimes, which would smooth peaks and dips, are left out.", "The lowest plasmon is taken as the first energy at which ε₁ rises through zero with an ε₂ under 2, or under 5 if that zero is sharp. The strongest peak of energy loss can lie far higher."], "caution": "Some of these results are doubtful; see the notes after them.", "values": {"unscreened_plasma_energy_of_free_electrons_eV": 3.95, "least_unscreened_plasma_energy_over_polarisations_eV": 0.35, "polarisation_of_plasmon_and_onset": "along a", "lowest_plasmon_eV": 3.73, "interband_onset_eV": 1.87, "width_of_clear_window_above_plasmon_eV": 0.0, "reflectance_percent": {"450 nm": 33, "550 nm": 42, "633 nm": 46, "650 nm": 47}, "permittivity_at_633_nm": {"ε1": 3.0, "ε2": 3.7}, "interband_ε2": {"0.5 eV": 1.3, "0.75 eV": 0.04, "1 eV": 0.0, "1.25 eV": 0.01, "1.5 eV": 0.4, "2 eV": 3.6, "3 eV": 3.7, "5 eV": 2.4}, "colour_CIELAB": {"L*": 71, "a*": -3, "b*": 9, "C*": 9}, "sunlight_absorbed_by_an_opaque_piece_percent": 57, "daylight_through_a_10_nm_film_percent": 58, "width_of_hyperbolic_range_eV": 2.52, "absorption_of_a_small_sphere_in_water_um2_per_um3": {"400 to 700 nm": 35, "700 to 1350 nm": 0.93}, "mean_interband_ε2_from_800_to_2500_nm": 0.2}, "structure": {"origin_choice": 2, "cell": {"a": 4.491, "b": 10.794, "c": 3.802}, "sites": [["Ag", "4e", 0.25, 0.584, 0.1433], ["Sr", "2a", 0.25, 0.25, 0.3601], ["O", "2b", 0.25, 0.75, 0.4099], ["O", "4e", 0.25, 0.0866, 0.8769]], "relaxed_in": "r²SCAN", "starting_structure": "a calculated one from the Alexandria database"}, "ground_state": {"method": "r²SCAN", "program": "dft", "energy_above_hull_meV_per_atom": 73, "magnetic_order": "none"}, "notes_on_the_results": {"notes": ["A reflectance is a flat surface's at normal incidence, and the colour is that of its mirror reflection in daylight. They and ε are means over polarisations. The film is free-standing, and the sunlight is AM1.5G. The sphere is far smaller than the wavelength, and a value for a range is a mean over photon energy.", "The crystal is so anisotropic that the film is calculated from the whole tensor of ε, and not from its mean. The film's value is the daylight that passes through flat grains which are much wider than the wavelength, averaged over all their orientations, for unpolarised light that falls face on. A single crystal 10 nm thick would pass 37 to 74%, depending on its orientation. A film whose grains are far smaller than its thickness would pass 57%, by Bruggeman's effective medium. We haven't tested either model of the grains against a measured film, and grains of a size between them can give a value outside both.", "The free electrons' plasma energy is 3.95 eV (6.8 along a, 0.6 along b and 0.3 along c). The plasmon is given for light polarised along a, where the crystal conducts best. With the transitions between bands, the lowest plasmon lies at 3.73 eV, where that polarisation's ε₁ rises through zero and ε₂, with the free electrons' part, is 1.3. By axis, the lowest plasmons are: 3.73 eV along a, 3.73 eV along b and none under 8 eV (a zero at 0.10 eV is too damped) along c.", "Up to 8 eV, the mean ε₂ of the transitions between bands has local peaks of 4.5 at 2.5 eV, 3.9 at 3.1 eV and 3.3 at 6.5 eV. For light polarised along a, the ε₂ of the transitions between bands first reaches 1 at 1.87 eV. It is over 1 at the plasmon, so no clear window, in which it would stay under 1, opens there.", "At 633 nm, by axis, ε is −7.1 + 1.9i along a, 10 + 7.4i along b and 6.0 + 1.8i along c. Depending on the polarisation, it reflects 85% along a, 34% along b and 19% along c, a contrast of 66 points.", "Between 0.5 and 5 eV, a small sphere of it in water absorbs with its most prominent peak at 2.58 eV, where its cross-section for each volume is 94 μm² per μm³ and ε is −3.3 + 1.1i for the polarisation that absorbs most. The sphere's plasmon needs ε₁ near −3.5 and a small ε₂.", "From 0.3 eV, the lowest energy that is looked at, to 2.82 eV the crystal is hyperbolic: ε₁ is negative for one polarisation and positive for another, and in both larger in size than ε₂. The loss matters least at 1.40 eV, where ε is −19 + 1.7i along a, 9.5 + 0.26i along b and 5.7 + 0.11i along c. Its upper end is set by the negative ε₁, and just beyond it ε is −1.4 + 1.5i along a.", "r²SCAN puts the filled d bands of Ag too high, so any transitions from them begin too low, in a true metal by some tenths of an eV. Its free electrons move almost only along one direction. Such a metal often opens a gap by a Peierls distortion, which needs a larger cell or less symmetry than the relaxation allows.", "The remaining notes are on the crystal's structure and ground state.", "Learned potentials relaxed some other structures of this formula and put them higher, and DFT didn't calculate them, so one may still be lower.", "By the formula's charges, there are holes on its Ag or its anions, which r²SCAN may spread too far. So the real crystal may have moments or a gap, as most other salts with such holes do in our calculations."]}, "run_times": {"this_property": ["r²SCAN single point with independent-particle optics (12 atoms, 324 k-points, 66 empty bands, k·p interpolation between the k-points): 62 min on 4 vCPUs (AMD EPYC)."]}}